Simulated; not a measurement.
{"formula": "ScPd6Zn", "space_group": "P4/mmm", "property": "plasma frequency and Fermi velocity", "method": {"name": "r²SCAN", "program": "The DFT code and BoltzTraP2 26.3.1", "known_error": "In our tests on 28 metals, its plasma frequencies missed the measured ones by 13% in the median and were mostly too high, most of all in the magnets Fe and FeSn, at 1.7 and 2.6 times the measured."}, "notes": ["BoltzTraP2 interpolated the bands from 7056 irreducible k-points. The sums over the Fermi surface are at 300 K, without spin–orbit coupling. The plasma frequency is Drude's, unscreened. All electrons are taken to have one mean free path λ, which isn't calculated. Correlations that make electrons heavier are left out."], "values": {"plasma_frequency_eV": 4.62, "rms_fermi_velocity_1e5_m_per_s": 4.02, "resistivity_times_mean_free_path_1e-16_ohm_m2": 11.2, "lowest_plasma_frequency_eV": 4.38, "highest_plasma_frequency_eV": 4.74, "resistivity_times_mean_free_path_along_best_axis_1e-16_ohm_m2": 10.7, "resistivity_times_mean_free_path_along_worst_axis_1e-16_ohm_m2": 12.3}, "structure": {"cell": {"a": 5.547, "c": 3.933}, "sites": [["Sc", "1a", 0, 0, 0], ["Pd", "2f", 0, 0.5, 0], ["Pd", "4k", 0.2545, 0.2545, 0.5], ["Zn", "1c", 0.5, 0.5, 0]], "relaxed_in": "r²SCAN", "starting_structure": "a calculated one from the Alexandria database"}, "ground_state": {"method": "r²SCAN", "program": "dft", "energy_above_hull_meV_per_atom": 26, "magnetic_order": "none"}, "notes_on_the_results": {"notes": ["The plasma frequency is 4.74 eV in the ab plane and 4.38 along c, with a root mean square of 4.62. On their own k-mesh, these sums have 0.77 states per eV and atom at the Fermi level.", "The resistivity times λ is 10.7 × 10⁻¹⁶ Ω m² in the ab plane and 12.3 along c, with a harmonic mean of 11.2."]}, "run_times": {"this_property": ["r²SCAN single point with band energies, 2 runs (8 atoms, 350 k-points): 16 s (bands at 180 k-points) and 17 s (bands at 70 k-points) on 4 vCPUs (AMD EPYC).", "r²SCAN single point with band energies, 16 runs (8 atoms, 350 k-points): from 9 s (bands at 420 k-points) to 22 s (bands at 1,176 k-points) on 16 vCPUs (AMD EPYC), summing to 4.2 min.", "BoltzTraP2, band interpolation and Boltzmann transport, 5 runs (8 atoms, 6 bands): from 7 s (180 irreducible k-points) to 54 s (2,652 irreducible k-points) on 4 vCPUs (AMD EPYC), summing to 90 s.", "BoltzTraP2, band interpolation and Boltzmann transport (8 atoms, 6 bands, 7,056 irreducible k-points): 3.9 min on 32 vCPUs (AMD EPYC).", "Together these used 3.3 vCPU-hours."]}}